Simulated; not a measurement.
{"formula": "Mg3ZnIn3", "space_group": "Cmmm", "property": "orbital make-up of the electronic states", "method": {"name": "r²SCAN, with Löwdin's projections of the states", "program": "our DFT code", "known_error": "In our tests on 61 crystals, our DFT code and VASP agreed within 0.05 eV on a centre and 1 point on a share nine times in ten, but another choice of orbitals often changes a share by 10 to 60% of itself, and typically moves a centre by 0.1 eV, or by 0.3 for an early metal's d and 0.7 for a metal's p."}, "notes": ["Our DFT code projects the states on free atoms' orbitals, made orthogonal by Löwdin's method, and our own script averages over energy, so counts and shares are approximate.", "A shell's centre is the mean energy of the middle 80% of its filled states, over all its element's atoms, and its marks are the means around their 10% and 90% points. Its count includes its share of the bonds, so a formally empty shell has one too.", "In our tests against measurement (in arXiv:1505.05245 and arXiv:2007.11150), r²SCAN put the d states of Zn and Cd 1.6 to 3.2 eV too high.", "Energies are from the Fermi level, and states are counted down to −17 eV. A shell may have gaps between its marks, so its centre is a mean and needn't be a level. Weight in a distant band can pull a mark far out, and the centre too.", "Densities of states are of both spins, and are converged to about 5%, except beside narrow peaks and in dips. Those at the Fermi level are averaged over about 0.1 eV, so beside a steep edge they take in its tail.", "The rest of the states lies in shells that aren't named, such as most elements' outer s, or in no orbital, as between the atoms. Most metals' empty p shells aren't projected on, so their neighbours' counts and shares take in part of that weight.", "These states are calculated without spin–orbit coupling, which would split In 5p."], "values": {"filled_shells": {"Zn 3d": {"electrons_per_atom": 10.0, "centre_eV": -7.62, "lower_mark_eV": -7.7, "upper_mark_eV": -7.5}, "In 5s": {"electrons_per_atom": 1.5, "centre_eV": -5.41, "lower_mark_eV": -8.3, "upper_mark_eV": -1.5}, "In 5p": {"electrons_per_atom": 2.7, "centre_eV": -2.94, "lower_mark_eV": -6.8, "upper_mark_eV": -0.6}}, "states_at_the_fermi_level_per_eV_per_atom": 0.38, "mean_states_per_eV_per_atom_in_ranges_from_the_fermi_level": {"−1.5 to 0 eV": 0.36, "−0.3 to 0 eV": 0.38, "0 to 0.3 eV": 0.33, "0 to 1.5 eV": 0.35}, "shares_at_the_fermi_level_percent": {"In 5p": 54, "In 5s": 13, "the rest": 33}, "states_at_the_fermi_level_per_eV_per_atom_of_its_element": {"Zn 3d": 0.007, "In 5s": 0.11, "In 5p": 0.47}}, "structure": {"cell": {"a": 9.607, "b": 9.804, "c": 6.602}, "sites": [["Mg", "4k", 0, 0, 0.2339], ["Mg", "8m", 0.25, 0.25, 0.2331], ["Zn", "4i", 0, 0.2529, 0], ["In", "4g", 0.3344, 0, 0], ["In", "4h", 0.2825, 0, 0.5], ["In", "4j", 0, 0.2629, 0.5]], "relaxed_in": "r²SCAN", "starting_structure": "a calculated one from the Alexandria database"}, "ground_state": {"method": "r²SCAN", "program": "our DFT code", "energy_above_hull_meV_per_atom": 59, "magnetic_order": "none"}, "notes_on_the_results": {"notes": ["Within 1.5 eV of the Fermi level the density of states, per eV and atom and averaged over about 0.1 eV, is highest (0.40) at −1.35 eV. Within 1.5 eV of the Fermi level it is lowest (0.32) at +0.15 eV."]}, "run_times": {"this_property": ["Our DFT code, r²SCAN single point with density of states (14 atoms, 150 k-points, 10×10×10 k-mesh for the density of states): 35 s on 16 vCPUs (AMD EPYC)."]}}